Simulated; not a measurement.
{"formula": "Cs2ReCl6", "space_group": "Fm-3m", "property": "band gap", "method": {"name": "HSE06, without phonons or spin–orbit coupling", "program": "dft", "known_error": "In our one test on a magnet of a 4d or 5d metal HSE06's gap was about 2 eV wider than the measured one, and in 44 magnetic insulators of 3d metals it missed by 0.7 eV on average."}, "notes": ["Whether the gap is direct is judged in the zone of the magnetic cell, which is twice as large as the crystal's primitive cell and folds its bands.", "Excitations within a partly filled d shell can absorb light far below this gap.", "Spin–orbit coupling, which is left out, may change this gap.", "The remaining notes are on the crystal's structure and ground state.", "The magnetic orders were compared without spin–orbit coupling, which is strong on Re, and can change which is lowest.", "r²SCAN+rVV10 can choose the wrong magnetic order, or give one to a crystal that really has none."], "structure": {"cell": {"a": 10.168}, "sites": [["Cs", "8c", 0.25, 0.25, 0.25], ["Re", "4a", 0, 0, 0], ["Cl", "24e", 0.233, 0, 0]], "relaxed_in": "r²SCAN+rVV10", "starting_structure": "a measured one from the Crystallography Open Database"}, "values": {"band_gap_eV": 2.96, "gap_type": "indirect", "least_direct_gap_eV": 3.09, "band_gap_with_spin_orbit_eV": null}, "ground_state": {"method": "r²SCAN+rVV10", "program": "dft", "energy_above_hull_meV_per_atom": 0, "band_gap_eV": 1.86, "band_gap_with_spin_orbit_eV": 1.81, "magnetic_order": "antiferromagnetic"}, "notes_on_the_results": {"notes": ["HSE06 with spin–orbit coupling isn't set up here for magnets. The change that the coupling makes in r²SCAN+rVV10 would leave a gap of 2.91 eV, but what it does to this partly filled shell there needn't hold in HSE06."]}, "run_times": {"this_property": ["HSE06 single point with band energies (18 atoms, 18 k-points, bands at 5 k-points, spin-polarised): 37 s on 16 vCPUs (AMD EPYC)."]}}